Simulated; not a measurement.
{"formula": "Ba3VO5", "space_group": "I4/mcm", "property": "surface energy and band edges", "of": {"face": "(1 0 1)", "terminations": ["O, with O at 0.12 Å and Ba at 1.11 Å beneath it as cut", "O, with Ba at 0.99 Å beneath it as cut"]}, "method": {"name": "r²SCAN+U (U = 1 eV on V) on a slab", "program": "dft"}, "notes": ["Those differ slightly, which adds to the error of any difference between the runs, and can by itself fail a check.", "The cut parts a slightly buckled plane of atoms, and a face that ends in the whole plane can have very different values.", "The cut breaks 25.7 Ba–O (2.65 to 3.04 Å) bonds per nm², for the two new faces together.", "The slab's two sides differ, so its energy and stress are their means, and any pair of numbers is in the order of the terminations.", "In the slab, the orbitals that have a U started from the crystal's own filling. The free atoms were slightly shaken. The outer ions' other fillings weren't searched, and one may lie lower.", "The slab is bare and stoichiometric. A learned potential (PET-OMat) chose its cut and starting positions, from which r²SCAN+U relaxed it, with its middle held.", "The remaining notes are on the crystal's structure and ground state.", "r²SCAN+U can choose the wrong magnetic order, or give one to a crystal that really has none.", "A U can give moments to a compound with one d electron that really has none, as it does the metal SrVO₃, and VO₂, whose ions really pair."], "caution": "Some of these results are doubtful; see the notes after them.", "values": {"mean_surface_energy_J_per_m2": null, "ionisation_energy_eV": null, "electron_affinity_eV": null}, "structure": {"cell": {"a": 7.269, "c": 11.891}, "sites": [["Ba", "4a", 0, 0, 0.25], ["Ba", "8h", 0.1796, 0.6796, 0], ["V", "4b", 0, 0.5, 0.25], ["O", "4c", 0, 0, 0], ["O", "16l", 0.1358, 0.6358, 0.344]], "relaxed_in": "r²SCAN+U (U = 1 eV on V)", "starting_structure": "a calculated one from the Materials Project", "slab": {"atoms": 36, "thickness_A": 12.4, "surface_cell": {"a": 7.27, "b": 7.86, "gamma": 117.5}}}, "ground_state": {"method": "r²SCAN+U", "program": "dft", "energy_above_hull_meV_per_atom": 0, "magnetic_order": "antiferromagnetic", "kind_of_order_is_decided_in_this_method": false}, "notes_on_the_results": {"notes": ["The slab, or the cell that it's set against, may not have kept the crystal's state of spins and orbitals, since the slab has under a quarter of that cell's gap. So its figures are unreliable, and none is given as a value.", "The remaining notes are on the crystal's structure and ground state.", "The magnetic order is undecided, since the lowest states are too close to rank with confidence.", "The gap depends on the order: in r²SCAN+U and on the same k-points, another state, with a net moment of 1.0 μB per formula unit, has a gap that is 0.17 eV narrower."], "on_the_method": {"known_error": "None applies, since it gives no value."}}, "run_times": {"this_property": ["The learned potential PET-OMat, first guess at the structure, which DFT may not use (18 atoms): 9 s on 4 vCPUs (AMD EPYC).", "The learned potential PET-OMat, screening and relaxations of candidate slabs, 3 runs (at most 96 atoms): from 2.6 min (1 face) to 8.4 min (12 faces) on 16 vCPUs (AMD EPYC), summing to 14 min.", "r²SCAN+U relaxation in a fixed cell, with its SCF unconverged (54 atoms, 6 k-points, spin-polarised, cell with vacuum, 2 steps): 29 min on 16 vCPUs (AMD EPYC).", "r²SCAN+U relaxation in a fixed cell, 2 runs (54 atoms, spin-polarised, cell with vacuum): 34 min (20 k-points, 6 steps) and 2.6 h (6 k-points, 24 steps) on 32 vCPUs (AMD EPYC).", "r²SCAN+U single point, 15 runs (spin-polarised): from 14 s (18 atoms, 42 k-points) to 5.8 min (54 atoms, 49 k-points, cell with vacuum) on 16 vCPUs (AMD EPYC), summing to 36 min.", "r²SCAN+U single point, 2 runs (18 atoms, spin-polarised): 28 s (45 k-points) and 32 s (36 k-points) on 4 vCPUs (AMD EPYC).", "r²SCAN+U relaxation in a fixed cell, 13 runs (spin-polarised): from 31 s (18 atoms, 36 k-points, 9 steps) to 11 min (108 atoms, 6 k-points, cell with vacuum, 13 steps) on 16 vCPUs, summing to 71 min.", "r²SCAN+U single point (54 atoms, 40 k-points, spin-polarised, cell with vacuum): 25 min on 32 vCPUs (AMD EPYC).", "r²SCAN+U single point with band energies, 2 runs (spin-polarised, cell with vacuum): 6.9 min (54 atoms, 49 k-points, bands at 20 k-points) and 10 min (108 atoms, 12 k-points, bands at 17 k-points) on 16 vCPUs (AMD EPYC).", "r²SCAN+U single point with band energies (18 atoms, 3×3×3 k-mesh, bands at 1 k-point, spin-polarised): 17 s on 4 vCPUs (AMD EPYC).", "HSE06 single point with band energies (18 atoms, 3×3×3 k-mesh, bands at 6 k-points, spin-polarised): 91 s on 16 vCPUs (Intel Xeon).", "HSE06 single point, unfinished (72 atoms, 6 k-points, spin-polarised, cell with vacuum): 6.3 h on 32 vCPUs (AMD EPYC).", "HSE06 single point (36 atoms, 9 k-points, spin-polarised, cell with vacuum): 57 min on 16 vCPUs (AMD EPYC).", "Together these used 375 vCPU-hours.", "These runs were for 4 cuts of its faces together."]}}